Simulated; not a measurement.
{"formula": "C20H24Cd2Cl4N2O4", "space_group": "P-1", "property": "band gap under pressure", "method": {"name": "r²SCAN+rVV10, from cells of slightly less and more volume with the shape and atoms relaxed, at 0 K", "program": "dft", "known_error": "In our tests of r²SCAN on nine mostly stiff crystals without moments, the gap's dE/d ln V was on average 1.0 eV from the measured one and its dE/dP 7 meV per GPa, though a soft crystal's error per GPa can be many times that."}, "notes": ["Its molecules, chains or layers are only weakly bound to one another, so the modulus, and any slope per GPa, is rough.", "The remaining notes are on the crystal's structure and ground state.", "The gap in r²SCAN+rVV10 is typically 20 to 30% too narrow, by our tests."], "caution": "Some of these results are doubtful; see the notes after them.", "structure": {"cell": {"a": 7.155, "b": 8.092, "c": 11.297, "alpha": 106.05, "beta": 99.75, "gamma": 99.63}, "sites": [["N", "2i", 0.2198, 0.2459, 0.7738], ["H", "2i", 0.0245, 0.2192, 0.6049], ["H", "2i", 0.1088, 0.23, 0.8218], ["H", "2i", 0.0803, 0.0184, 0.6224], ["H", "2i", 0.1049, 0.4777, 0.1883], ["H", "2i", 0.1506, 0.4029, 0.3868], ["H", "2i", 0.2053, 0.5033, 0.7701], ["H", "2i", 0.2542, 0.1712, 0.5862], ["H", "2i", 0.3585, 0.4928, 0.908], ["H", "2i", 0.3246, 0.1854, 0.8061], ["H", "2i", 0.3501, 0.6262, 0.5873], ["H", "2i", 0.4357, 0.4486, 0.7633], ["H", "2i", 0.4524, 0.0805, 0.3016], ["Cd", "1a", 0, 0, 0], ["Cd", "1d", 0.5, 0, 0], ["C", "2i", 0.1386, 0.1573, 0.6365], ["C", "2i", 0.1896, 0.5778, 0.2748], ["C", "2i", 0.2173, 0.5348, 0.3891], ["C", "2i", 0.2517, 0.7863, 0.1516], ["C", "2i", 0.2736, 0.7415, 0.2724], ["C", "2i", 0.3107, 0.4359, 0.8057], ["C", "2i", 0.3272, 0.657, 0.4992], ["C", "2i", 0.3876, 0.8742, 0.3855], ["C", "2i", 0.4152, 0.8294, 0.5011], ["C", "2i", 0.4719, 0.0441, 0.3876], ["O", "2i", 0.0845, 0.7975, 0.1013], ["O", "2i", 0.4035, 0.8123, 0.1106], ["Cl", "2i", 0.1752, 0.8676, 0.8197], ["Cl", "2i", 0.3225, 0.2226, 0.1143]], "relaxed_in": "r²SCAN+rVV10", "starting_structure": "a measured one from the Crystallography Open Database"}, "values": {"gap_slope_with_pressure_meV_per_GPa": -39.9, "gap_slope_with_log_volume_eV": 0.44, "least_direct_gap_slope_with_log_volume_eV": 0.5, "hydrostatic_bulk_modulus_GPa": 10.9}, "ground_state": {"method": "r²SCAN+rVV10", "program": "dft", "energy_above_hull_meV_per_atom": 127, "band_gap_eV": 2.29, "magnetic_order": "none"}, "notes_on_the_results": {"notes": ["With 2% less and more volume (steps of 0.02 in ln V), and the shape and atoms relaxed, the pressure changes by +0.24 and −0.19 GPa, which is a bulk modulus of 10.9 GPa. Each 1% of volume changes a by 0.13%, b by 0.37% and c by 0.50%, and the angles too.", "The r²SCAN+rVV10 gap changes by −9 meV when squeezed and by +8 meV when stretched, so dE/d ln V is 0.44 eV and dE/dP is −39.9 meV per GPa.", "The least direct gap changes by −11 meV when squeezed and by +9 meV when stretched, so its dE/d ln V is 0.50 eV and its dE/dP is −45.8 meV per GPa.", "A slope of under 1 eV in the volume is within the method's error, so even its sign is unsure.", "The remaining notes are on the crystal's structure and ground state.", "Its volume ends 5% smaller than in the measured structure from which it began. The calculation leaves out thermal and zero-point expansion."]}, "run_times": {"this_property": ["r²SCAN+rVV10 relaxation in a fixed cell, 11 runs (56 atoms, 72 k-points): from 25 s (1 step) to 1.9 min (8 steps) on 16 vCPUs (AMD EPYC), summing to 15 min.", "r²SCAN+rVV10 single point with band energies, 3 runs (56 atoms, 18 k-points): from 17 s (bands at 51 k-points) to 25 s (bands at 62 k-points) on 16 vCPUs (AMD EPYC), summing to 64 s.", "Together these used 4.2 vCPU-hours."]}}